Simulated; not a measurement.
{"formula": "K2SrSnCl6", "space_group": "R3", "property": "electric field gradients and quadrupole couplings", "method": {"name": "r²SCAN+rVV10", "program": "dft", "known_error": "In our tests on 74 crystals, 83 quadrupole couplings of various elements lay typically 10% from the measured ones, and within 25% four times in five, though small ones can be far off."}, "notes": ["The gradients are for atoms at rest. Vzz is the tensor's principal value of largest size. A coupling is the size of eQVzz/h, for the isotope's tabulated quadrupole moment Q (Stone, IAEA, INDC(NDS)-0833, 2021). A site's number counts its element's sites in the structure's order.", "Spin–orbit coupling is left out, which can move the gradients at and beside Sn. In our tests it moved some heavy elements' by next to nothing, and Bi's in Bi₂Se₃ by over half.", "The remaining notes are on the crystal's structure and ground state.", "The gap of a halide in r²SCAN+rVV10 is typically 25 to 35% too narrow, by our tests."], "structure": {"cell": {"a": 7.648, "c": 18.825}, "sites": [["K", "3a", 0, 0, 0], ["K", "3a", 0, 0, 0.5005], ["Sr", "3a", 0, 0, 0.2193], ["Sn", "3a", 0, 0, 0.7185], ["Cl", "9b", 0.0636, 0.3575, 0.7888], ["Cl", "9b", 0.0702, 0.7105, 0.2916]], "relaxed_in": "r²SCAN+rVV10", "starting_structure": "a calculated one from the Alexandria database"}, "values": {"sites": {"K1": {"Vzz_1e21_V_per_m2": 1.07, "asymmetry": 0.0, "isotope": "39K", "quadrupole_coupling_size_MHz": 1.57, "highest_NQR_line_MHz": 0.784}, "K2": {"Vzz_1e21_V_per_m2": 1.06, "asymmetry": 0.0, "isotope": "39K", "quadrupole_coupling_size_MHz": 1.55, "highest_NQR_line_MHz": 0.776}, "Sr": {"Vzz_1e21_V_per_m2": 1.13, "asymmetry": 0.0, "isotope": "87Sr", "quadrupole_coupling_size_MHz": 8.35, "highest_NQR_line_MHz": 1.39}, "Sn": {"Vzz_1e21_V_per_m2": 0.59, "asymmetry": 0.0}, "Cl1": {"Vzz_1e21_V_per_m2": 5.07, "asymmetry": 0.07, "Vzz_axis": "towards a neighbouring Sn", "isotope": "35Cl", "quadrupole_coupling_size_MHz": 10.0, "highest_NQR_line_MHz": 5.01}, "Cl2": {"Vzz_1e21_V_per_m2": 6.01, "asymmetry": 0.08, "Vzz_axis": "towards a neighbouring Sn", "isotope": "35Cl", "quadrupole_coupling_size_MHz": 11.9, "highest_NQR_line_MHz": 5.94}}}, "ground_state": {"method": "r²SCAN+rVV10", "program": "dft", "energy_above_hull_meV_per_atom": 58, "magnetic_order": "none"}, "notes_on_the_results": {"notes": ["By Löwdin's projections, Cl1's p orbital along the axis of Vzz holds 1.78 electrons, and the two across it 1.91 each on average; Cl2's p orbital along the axis of Vzz holds 1.76 electrons, and the two across it 1.91 each on average. These counts move charge from anions to cations, so they compare only between sites with like neighbours, and to about 0.03 electron. In our tests an imbalance of under 0.2 electron followed the gradient poorly."]}, "run_times": {"this_property": ["r²SCAN+rVV10 single point with electric field gradients (10 atoms, 5×5×5 k-mesh): 21 s on 4 vCPUs (AMD EPYC).", "r²SCAN+rVV10 single point (10 atoms, 5×5×5 k-mesh): 30 s on 4 vCPUs (AMD EPYC).", "Together these used 3.4 vCPU-minutes."]}}